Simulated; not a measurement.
{"formula": "ZrSnF6", "space_group": "P2/c", "property": "point defect", "of": {"defect": "interstitial F"}, "method": {"name": "HSE06 supercell at one k-point, with the atoms held where r²SCAN+rVV10 left them after a search in PBEsol, and corrected for its size", "program": "VASP 6.6.1, with our DFT code for the band gap and the permittivities, and pydefect 0.10.1 for the correction"}, "notes": ["Charges from +1 to −1 were calculated, in a supercell of 96 atoms whose images lie 10.3 Å apart. There, at one mean-value k-point, away from Γ, VASP relaxed nine defect structures with PBEsol, and then, with r²SCAN+rVV10, the best at each charge that the defect held. A relaxation stops, often at its first step in the second functional, once it is predicted to gain under 4 meV more in the first or 8 meV in the second, and that gain is counted. One that runs out of steps may have up to 50 meV left. The size correction (after Kumagai and Oba) uses a static permittivity of 10 to 26 by axis.", "Only its likeliest places were calculated, so a lower one may have been missed. Only the nearest neighbours are listed, so longer bonds may be left out.", "The remaining notes are on the crystal's structure and ground state.", "The gap of a halide in r²SCAN+rVV10 is typically 25 to 35% too narrow, by our tests."], "caution": "Some of these results are doubtful; see the notes after them.", "values": {"host_band_gap_eV": 5.03, "stable_charges": null, "transition_levels": [{"charges": "+1/-1", "above_valence_band_eV": 1.82, "below_conduction_band_eV": 3.21}]}, "structure": {"cell": {"a": 6.614, "b": 5.128, "c": 7.319, "beta": 120.01}, "sites": [["Zr", "2e", 0, 0.02, 0.25], ["Sn", "2f", 0.5, 0.5294, 0.25], ["F", "4g", 0.1074, 0.1955, 0.0262], ["F", "4g", 0.2351, 0.3075, 0.4157], ["F", "4g", 0.3083, 0.1689, 0.8099]], "relaxed_in": "r²SCAN+rVV10", "starting_structure": "a measured one from the Crystallography Open Database"}, "ground_state": {"method": "r²SCAN+rVV10", "program": "our DFT code", "energy_above_hull_meV_per_atom": 0, "magnetic_order": "none"}, "notes_on_the_results": {"notes": ["VASP then ran HSE06 on three of the defect's structures and on the perfect cell, with the atoms held. Those are the states that were stable in r²SCAN or might become so, and the hybrid hasn't tested any other charge. The valence-band top is the perfect cell's highest level, moved by r²SCAN's step from its k-point to the true top, and the gap of 5.0 eV is HSE06's by our DFT code. These values leave out spin–orbit coupling, which narrows the ground state's gap by 0.04 eV.", "The study in r²SCAN has these doubts. A separate search, for the crystal's doping limits, found this defect lower, with a formation energy at the valence-band top of 7.81 eV at a charge of −2. So which charges are stable isn't settled, nor is any level or energy that this undercuts. The hybrid ran only on its structures, so a level beside a charge of −2 isn't settled here either.", "As the Fermi level rises through the gap, the defect's charge seems to go from +1 to −1. (+1/−1) lies 1.82 eV above the valence-band top and 3.21 eV below the conduction-band bottom. It takes more than one electron at once (negative U), and there the charge 0 lies 0.74 eV higher.", "Counting from the valence-band top, the study from r²SCAN+rVV10's energies, in the same gap, has (+1/−1) at 1.79 eV.", "At a charge of −1, it has 2 Sn at 2.10 to 2.29 Å and 3 F at 2.48 to 2.56 Å, and 2 F atoms have moved 0.8 Å away from it. At a charge of +1, it has 1 Sn at 1.87 Å.", "HSE06 often makes so wide a gap too narrow, by a few tenths of an eV or, in the widest, by over 2 eV, so levels may lie further from one edge or both than is given, and one just inside the true gap may be missed.", "The remaining notes are on the crystal's structure and ground state.", "Only estimates put some other structures of this formula higher, so one may still be lower. They rest partly on a stored DFT result in our DFT code's r²SCAN, shifted by a fit to the scale of our DFT code's r²SCAN+rVV10, and partly on a structure that a learned potential relaxed, and DFT didn't."], "on_the_method": {"known_error": "This sort of defect wasn't checked systematically, but donors' levels deeper than 0.1 eV were 0.3 eV from measured ones on average, and anion vacancies' 0.5 eV."}}, "run_times": {"this_property": ["Our DFT code, r²SCAN single point (16 atoms, 48 k-points): 8 s on 4 vCPUs (AMD EPYC).", "Our DFT code, r²SCAN single point (16 atoms, 180 k-points): 6 s on 16 vCPUs (AMD EPYC).", "Our DFT code, r²SCAN single point with band energies (16 atoms, 48 k-points, bands at 103 k-points): 12 s on 16 vCPUs (Intel Xeon).", "Our DFT code, r²SCAN single point with band energies, 2 runs (16 atoms, 48 k-points): 11 s (bands at 18 k-points) and 12 s (bands at 33 k-points) on 4 vCPUs (AMD EPYC).", "Our DFT code, HSE06 single point with band energies (16 atoms, 30 k-points, bands at 2 k-points): 53 s on 16 vCPUs (AMD EPYC).", "Our DFT code, r²SCAN single point with band energies (16 atoms, 96 k-points, bands at 4 k-points): 9 s on 4 vCPUs (AMD EPYC).", "Our DFT code, r²SCAN DFPT Γ-point phonons, permittivity and Born charges with their ground state (16 atoms, 48 k-points, further k-points of its own for the field's response): 30 s on 16 vCPUs (AMD EPYC).", "pydefect, finite-size charge corrections, 11 runs: 2 s each on 4 vCPUs (Intel Xeon), summing to 22 s.", "Its runs, timed or not, include those on the perfect crystal, and the semilocal search for the defect's structures."]}}